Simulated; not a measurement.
{"formula": "SrLaON", "space_group": "Pmma", "property": "lattice thermal conductivity", "of": {"temperature_K": 600}, "method": {"name": "the phonons' Boltzmann equation with three-phonon, four-phonon and isotope scattering, and wave-like tunnelling between branches, on forces from r²SCAN", "program": "The DFT code, phono3py 4.13 and FourPhonon 1.3, with our own scripts for the force constants", "known_error": "In our test of r²SCAN near 300 K on 7 crystals with such strongly damped phonons, it was typically a factor of 1.4 from the measured value, and mostly too low."}, "notes": ["The crystal is taken as perfectly ordered, and any mixing of its elements on one kind of site, as in a solid solution, would usually lower the conductivity, and greatly if their masses differ widely.", "The conductivity is a mean over directions, for the perfect lattice as it is at 0 K, whether or not that survives to this temperature.", "The force constants were fitted to the forces in 140 randomly displaced supercells, with Born charges found by perturbation theory with r²SCAN.", "The strongest bonds set the cubic forces' share, which says little of a loosely held atom.", "The carriers' medians are weighted by the heat that each mode carries, and that of the free path needn't be the product of the other two. These medians follow whichever modes still carry the heat, so more scattering can raise them.", "Branches are counted from the lowest at each wavevector.", "The phonons' mesh has 1,287 wavevectors, and a listed mode's share of the heat is that of all its equivalent wavevectors together. The modes nearest Γ also stand for the longer waves that the mesh misses, so their shares, and those of the lowest frequencies, depend on the mesh.", "Tunnelling between branches is in the conductivity, and is left out of the shares of the heat and of the medians.", "Wavevectors q are in the reciprocal axes of the conventional cell.", "The remaining notes are on the crystal's structure and ground state.", "The gap in r²SCAN is typically 20 to 30% too narrow, by our tests."], "caution": "Some of these results are doubtful; see the notes after them.", "values": {"conductivity_W_per_m_K": 5.0, "conductivity_by_axis_W_per_m_K": {"a": 7.0, "b": 4.1, "c": 3.9}, "isotopically_pure_conductivity_W_per_m_K": 5.0, "conductivity_in_100_nm_grains_W_per_m_K": 3.5, "conductivity_by_axis_within_one_100_nm_grain_W_per_m_K": {"a": 5.0, "b": 2.7, "c": 2.7}, "frequency_below_which_heat_is_carried_in_100_nm_grains_cm-1": {"50%": 65, "90%": 168}, "percent_of_heat_by_the_lowest_three_branches_in_100_nm_grains": 66, "lattice_thermal_diffusivity_mm2_per_s": 2.6, "isochoric_heat_capacity_MJ_per_m3_K": 1.93, "heat_carriers": {"median_free_path_nm": 33, "median_speed_km_per_s": 2.7, "median_lifetime_ps": 11, "percent_of_heat_capacity_that_carries_half_the_heat": 1.4}, "frequency_below_which_heat_is_carried_cm-1": {"50%": 51, "90%": 146}, "percent_of_heat_by_frequency_cm-1": {"0 to 20": 14, "20 to 40": 26, "40 to 60": 21, "60 to 80": 14, "80 to 100": 7, "100 to 120": 3, "120 to 140": 5, "140 to 160": 4, "160 to 180": 2, "180 to 200": 1, "over 200": 5}, "percent_of_heat_by_branch": {"1": 33, "2": 28, "3": 16, "4": 5, "5": 2, "6": 2, "7 to 24": 14}, "modes_that_carry_the_most_heat": [{"branch": 2, "at": "q = (0, 1/13, 0)", "equivalent_wavevectors": 2, "frequency_cm-1": 18, "speed_km_per_s": 3.2, "lifetime_ps": 190, "percent_of_heat": 3.1}, {"branch": 1, "at": "q = (1/11, 1/13, 1/9)", "equivalent_wavevectors": 8, "frequency_cm-1": 19, "speed_km_per_s": 2.9, "lifetime_ps": 62, "percent_of_heat": 2.5}, {"branch": 2, "at": "q = (0, 0, 1/9)", "equivalent_wavevectors": 2, "frequency_cm-1": 15, "speed_km_per_s": 2.8, "lifetime_ps": 200, "percent_of_heat": 2.3}, {"branch": 2, "at": "q = (1/11, 0, 0)", "equivalent_wavevectors": 2, "frequency_cm-1": 19, "speed_km_per_s": 3.2, "lifetime_ps": 140, "percent_of_heat": 2.3}, {"branch": 2, "at": "q = (0, 1/13, 1/9)", "equivalent_wavevectors": 4, "frequency_cm-1": 24, "speed_km_per_s": 3.0, "lifetime_ps": 85, "percent_of_heat": 2.0}, {"branch": 2, "at": "q = (1/11, 0, 1/9)", "equivalent_wavevectors": 4, "frequency_cm-1": 21, "speed_km_per_s": 3.0, "lifetime_ps": 82, "percent_of_heat": 1.9}, {"branch": 1, "at": "q = (1/11, 0, 0)", "equivalent_wavevectors": 2, "frequency_cm-1": 17, "speed_km_per_s": 2.9, "lifetime_ps": 120, "percent_of_heat": 1.7}, {"branch": 3, "at": "q = (1/11, 1/13, 1/9)", "equivalent_wavevectors": 8, "frequency_cm-1": 50, "speed_km_per_s": 5.1, "lifetime_ps": 12, "percent_of_heat": 1.5}], "heat_capacity_weighted_anharmonic_linewidth_percent_of_frequency": 6.2, "cubic_forces_at_classical_thermal_displacements_percent_of_harmonic": 22, "four_phonon_percent_of_heat_carrying_phonons_scattering": 12, "tunnelling_percent_of_conductivity": 6}, "structure": {"cell": {"a": 5.213, "b": 4.547, "c": 7.022}, "sites": [["Sr", "2e", 0.25, 0, 0.1787], ["La", "2f", 0.25, 0.5, 0.6779], ["O", "2e", 0.25, 0, 0.8217], ["N", "2f", 0.25, 0.5, 0.3483]], "relaxed_in": "r²SCAN", "starting_structure": "a calculated one from the Open Quantum Materials Database"}, "ground_state": {"method": "r²SCAN", "program": "dft", "energy_above_hull_meV_per_atom": 91, "magnetic_order": "none"}, "notes_on_the_results": {"notes": ["The conductivity would be 15% higher without four-phonon scattering, and 3% lower in the relaxation-time approximation.", "Our own correction for the longest sound waves, which phono3py's mesh samples poorly, gives 9% of the conductivity.", "The grains' walls are taken to scatter every phonon. The conductivity in grains includes 0.29 W/(m K) of tunnelling, which was calculated again with the walls' scattering added to the modes' widths. The values by axis within one grain include tunnelling.", "Tunnelling isn't calculated again for the mean values without four-phonon scattering and with one isotope of each element, but is held at 0.29 W/(m K).", "By the fitted force constants, the lowest optical mode at Γ is 64 cm⁻¹, moving the atoms mostly along b, with 60% of its kinetic energy on La and 29% on Sr; and the lowest mode of the waves that double the cell, at q = (0, 1/2, 1/2), is 34 cm⁻¹, moving the atoms mostly along c, with 77% of its kinetic energy on La and 12% on Sr. Under 40 cm⁻¹ the fit can be off by tens of cm⁻¹, and can hide a weak instability. A mode can be low because its atoms are heavy, so these shares needn't show which atom is held most loosely.", "At 600 K its phonons are strongly damped. Heat then also shifts their frequencies, which is left out, and can change the value by a third or more.", "A separate calculation of its harmonic spectrum, by frozen waves, found no imaginary mode at its own wavevectors."]}, "run_times": {"this_property": ["Drawing of randomly displaced supercells: 1 s on 4 vCPUs (AMD EPYC).", "r²SCAN single point, 108 runs: from 11 s (24 atoms, 12 k-points) to 45 s (40 atoms, 2×2×2 k-mesh) on 4 vCPUs (Intel Xeon), summing to 49 min.", "r²SCAN single point, 36 runs: from 8 s (40 atoms, 9 k-points) to 34 s (40 atoms, 3×3×3 k-mesh) on 16 vCPUs (Intel Xeon), summing to 8.1 min.", "r²SCAN DFPT permittivity and Born charges with their ground state (8 atoms, 144 k-points, further k-points of its own for the field's response): 17 s on 16 vCPUs (Intel Xeon).", "phono3py and FourPhonon, phonon Boltzmann transport with three-phonon scattering and randomly sampled four-phonon processes, after a fit of force constants to given forces (8 atoms, 1,287 three-phonon q-points): 3.1 min on 16 vCPUs (Intel Xeon).", "Together these used 6.4 vCPU-hours."]}}